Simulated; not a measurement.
{"formula": "La3PtNTe", "space_group": "P2_1/m", "property": "band gap", "method": {"name": "HSE06, without phonons or spin–orbit coupling, but for the values that name the coupling", "program": "dft", "known_error": "In our tests HSE06 closed several narrow gaps, of up to 0.3 eV, and an optical one of 0.75 eV. A zero can also be false where the real crystal has a lower symmetry."}, "notes": ["The calculation keeps the crystal's symmetry, so it could miss a gap that needs orbitals or charges to order, or atoms to pair."], "values": {"band_gap_eV": 0.0, "band_gap_with_spin_orbit_eV": 0.0}, "structure": {"cell": {"a": 9.26, "b": 4.21, "c": 9.654, "beta": 103.69}, "sites": [["La", "2e", 0.0695, 0.25, 0.3472], ["La", "2e", 0.3359, 0.25, 0.9812], ["La", "2e", 0.6237, 0.25, 0.3404], ["Pt", "2e", 0.1474, 0.25, 0.6527], ["N", "2e", 0.585, 0.25, 0.1035], ["Te", "2e", 0.6741, 0.25, 0.7238]], "relaxed_in": "r²SCAN+rVV10", "starting_structure": "a calculated one from the Alexandria database"}, "ground_state": {"method": "r²SCAN+rVV10", "program": "dft", "energy_above_hull_meV_per_atom": 101, "band_gap_eV": 0.0, "band_gap_with_spin_orbit_eV": 0.0, "magnetic_order": "none"}, "notes_on_the_results": {"notes": ["The bands touch, cross or nearly do, so any gap is under 0.05 eV.", "The band edges aren't followed once the gap has closed, so how far the bands overlap or have crossed is unknown.", "When HSE06 is made self-consistent with spin–orbit coupling, any gap is still under 0.05 eV."]}, "run_times": {"this_property": ["HSE06 single point with band energies (12 atoms, 48 k-points, bands at 8 k-points): 61 s on 16 vCPUs (Intel Xeon).", "HSE06 single point (12 atoms, 48 k-points): 32 s on 16 vCPUs (AMD EPYC).", "HSE06+SOC single point with band energies (12 atoms, 48 k-points, bands at 2 k-points): 8.5 min on 32 vCPUs (Intel Xeon).", "Together these used 5.0 vCPU-hours."]}}